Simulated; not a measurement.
{"formula": "C14H12ClN5", "space_group": "P-1", "property": "spin–orbit splittings at the band edges", "method": {"name": "r²SCAN with spin–orbit coupling", "program": "dft", "known_error": "In our tests on 11 semiconductors with no atom heavier than tellurium, r²SCAN's split-off energies were typically 5% under the measured ones (in Carrier and Wei, arXiv:cond-mat/0403409), while its gaps are usually too narrow, and its spin splittings have had only one test against measurement (Sakano et al., arXiv:1205.3005)."}, "notes": ["The bands, and so the gap, were made self-consistent with spin–orbit coupling, with no atom moved.", "The crystal has an inversion, which with time reversal keeps every level twofold, so no band's spins are split.", "Coordinates of k are in the reciprocal axes of the conventional cell.", "The remaining notes are on the crystal's structure and ground state.", "In a crystal of molecules, the gap in r²SCAN+rVV10 was typically 35 to 45% narrower than by G₀W₀ in our tests."], "structure": {"cell": {"a": 8.3, "b": 8.387, "c": 10.065, "alpha": 93.96, "beta": 112.34, "gamma": 94.07}, "sites": [["C", "2i", 0.0037, 0.248, 0.441], ["C", "2i", 0.0549, 0.3709, 0.3753], ["C", "2i", 0.1202, 0.2108, 0.5734], ["C", "2i", 0.2186, 0.4578, 0.4407], ["C", "2i", 0.2592, 0.0376, 0.8742], ["C", "2i", 0.2714, 0.0837, 0.2796], ["C", "2i", 0.2867, 0.2944, 0.641], ["C", "2i", 0.2964, 0.8093, 0.1902], ["C", "2i", 0.3335, 0.4186, 0.5732], ["C", "2i", 0.3265, 0.5391, 0.1151], ["C", "2i", 0.385, 0.0874, 0.8217], ["C", "2i", 0.4067, 0.2603, 0.7923], ["C", "2i", 0.3999, 0.6953, 0.1701], ["C", "2i", 0.4903, 0.9787, 0.7973], ["H", "2i", 0.0453, 0.8635, 0.1358], ["H", "2i", 0.079, 0.1156, 0.6247], ["H", "2i", 0.071, 0.6645, 0.1339], ["H", "2i", 0.1256, 0.8172, 0.6097], ["H", "2i", 0.177, 0.1333, 0.1876], ["H", "2i", 0.2023, 0.0238, 0.3379], ["H", "2i", 0.2552, 0.5555, 0.3892], ["H", "2i", 0.3645, 0.1798, 0.3523], ["H", "2i", 0.3682, 0.3342, 0.8674], ["H", "2i", 0.3651, 0.78, 0.8295], ["H", "2i", 0.4608, 0.4877, 0.6241], ["H", "2i", 0.4294, 0.244, 0.1616], ["N", "2i", 0.1278, 0.7776, 0.1728], ["N", "2i", 0.1521, -0.0006, 0.9177], ["N", "2i", 0.2695, 0.4059, 0.0705], ["N", "2i", 0.3684, 0.9673, 0.2343], ["N", "2i", 0.4638, 0.8181, 0.7999], ["Cl", "2i", 0.0879, 0.5819, 0.7912]], "relaxed_in": "r²SCAN+rVV10", "starting_structure": "a measured one from the Crystallography Open Database"}, "values": {"r²SCAN_gap_without_the_coupling_eV": 3.4, "r²SCAN_gap_with_the_coupling_eV": 3.4, "valence_top_at": "zone-boundary point k = (0.5, 0, 0)", "conduction_bottom_at": "near k = (0.17, 0.33, 0)", "valence_spin_splitting_meV": 0, "valence_spin_splitting_coefficient_α_eV_Å": 0, "conduction_spin_splitting_meV": 0, "conduction_spin_splitting_coefficient_α_eV_Å": 0}, "ground_state": {"method": "r²SCAN+rVV10", "program": "dft", "energy_above_hull_meV_per_atom": 264, "magnetic_order": "none"}, "notes_on_the_results": {"notes": ["Without the coupling, neither edge is a threefold level that lies clear of the other bands, so no split-off energy is given."]}, "run_times": {"this_property": ["r²SCAN single point, 2 runs (64 atoms): 8 s (18 k-points) and 16 s (75 k-points) on 16 vCPUs (AMD EPYC).", "r²SCAN single point with band energies, 3 runs (64 atoms, 18 k-points): from 12 s (bands at 15 k-points) to 54 s (bands at 70 k-points) on 16 vCPUs, summing to 86 s.", "r²SCAN+SOC single point with band energies (64 atoms, 18 k-points, with a search for the band edges over many further k-points): 48 s on 16 vCPUs (AMD EPYC).", "Together these used 42 vCPU-minutes."]}}